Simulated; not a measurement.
{"formula": "CdZnGe2P4", "space_group": "I-4", "property": "point defect", "of": {"defect": "Cd vacancy"}, "method": {"name": "HSE06 supercell at one k-point, with the atoms held where r²SCAN left them after a search in PBEsol, and corrected for its size", "program": "VASP 6.6.1, with our DFT code for the band gap and the permittivities, and pydefect 0.10.1 for the correction", "known_error": "This sort of defect wasn't checked systematically, but donors' levels deeper than 0.1 eV were 0.3 eV from measured ones on average, and anion vacancies' 0.5 eV."}, "notes": ["Charges from +2 to −2 were calculated, in a supercell of 48 atoms whose images lie 10.4 Å apart. There, at one mean-value k-point, away from Γ, VASP relaxed 20 defect structures with PBEsol, and then, with r²SCAN, the best at each charge that the defect held. A relaxation stops, often at its first step in the second functional, once it is predicted to gain under 4 meV more in the first or 8 meV in the second, and that gain is counted. One that runs out of steps may have up to 50 meV left. The size correction (after Kumagai and Oba) uses a static permittivity of 12.8 to 12.9 by axis.", "At a charge of 0 or above, the vacancy's holes can bond the anions around it in many ways. So further starting structures brought those anions together, or moved one towards the empty site. The most promising new structures, if any, were also relaxed in r²SCAN, and count where it finds them clearly lower. A still lower one isn't ruled out.", "The remaining notes are on the crystal's structure and ground state.", "The gap in r²SCAN is typically 20 to 30% too narrow, by our tests."], "caution": "Some of these results are doubtful; see the notes after them.", "structure": {"cell": {"a": 5.594, "c": 10.817}, "sites": [["Cd", "2a", 0, 0, 0], ["Zn", "2c", 0, 0.5, 0.25], ["Ge", "2b", 0, 0, 0.5], ["Ge", "2d", 0, 0.5, 0.75], ["P", "8g", 0.2311, 0.2379, 0.6302]], "relaxed_in": "r²SCAN", "starting_structure": "a calculated one from the Open Quantum Materials Database"}, "values": {"host_band_gap_eV": 1.84, "stable_charges": null, "transition_levels": [{"charges": "+2/+1", "above_valence_band_eV": 0.36, "below_conduction_band_eV": 1.49}, {"charges": "+1/-2", "above_valence_band_eV": null, "below_conduction_band_eV": null}]}, "ground_state": {"method": "r²SCAN", "program": "our DFT code", "energy_above_hull_meV_per_atom": 12, "magnetic_order": "none"}, "notes_on_the_results": {"notes": ["VASP then ran HSE06 on five of the defect's structures and on the perfect cell, with the atoms held. Those are the states that were stable in r²SCAN or might become so, and the hybrid hasn't tested any other charge. The valence-band top is the perfect cell's highest level, moved by r²SCAN's step from its k-point to the true top, and the gap of 1.8 eV is HSE06's by our DFT code.", "The study in r²SCAN has these doubts. The energy at a charge of +2 turns on whether one of its orbitals shifts with a band edge from r²SCAN to HSE06, so neither that nor its levels are settled. The closed shell at a charge of 0 came out unstable beside a stable open one, from whose structure it wasn't started. So a lower form or spin of it may have been missed, and its energy and levels aren't settled. Whether a charge more positive than +1 is stable isn't known, since that turns on an energy that this method can't give. The hybrid ran only on its structures, so a level beside a charge of 0 isn't settled here either.", "As the Fermi level rises through the gap, the defect's charge seems to go from +2 to +1, then −2. (+2/+1) lies 0.36 eV above the valence-band top and 1.49 eV below the conduction-band bottom. (+1/−2) isn't settled, and came out 0.49 eV above the valence-band top and 1.35 eV below the conduction-band bottom. It takes more than one electron at once (negative U), and there the charge 0 lies 0.16 eV higher and −1 lies 0.37 eV higher by a hydrogen-like estimate.", "Counting from the valence-band top, the study from r²SCAN's energies, in the same gap, has (+2/+1) at 0.33 eV; (+1/−2) at 0.46 eV. Not all of that study's levels are settled.", "At a charge of −2, its 4 nearest P (at first 2.53 Å away) move about 0.3 Å inwards. At a charge of +1, with one unpaired electron and 45% of the atoms' spin on two Ge, one P atom nearby moves 2.5 Å, into the empty site, and then has 3 P at 2.26 to 2.33 Å. At a charge of +2, one P atom nearby moves 2.5 Å, into the empty site, and then has 3 P at 2.25 to 2.32 Å.", "At a charge of +1 and +2 it has in effect become P on Cd's site beside a vacancy of P. No barrier to that change was calculated, so a plain vacancy may persist, with other levels. Only the nearest neighbours are listed, so longer bonds may be left out."]}, "run_times": {"this_property": ["Our DFT code, r²SCAN single point (8 atoms, 4×4×4 k-mesh): 5 s on 4 vCPUs (Intel Xeon 6975P-C).", "Our DFT code, HSE06 single point with band energies (8 atoms, 5×5×5 k-mesh, bands at 2 k-points): 71 s on 16 vCPUs (AMD EPYC).", "Our DFT code, r²SCAN single point with band energies (8 atoms, 128 k-points, bands at 4 k-points): 6 s on 4 vCPUs (AMD EPYC).", "Our DFT code, r²SCAN DFPT Γ-point phonons, permittivity and Born charges with their ground state (8 atoms, 128 k-points, 9×9×9 k-mesh for the density and further k-points of its own for the field's response): 1.7 min on 16 vCPUs (AMD EPYC).", "pydefect, finite-size charge corrections, 22 runs: 2 to 4 s each on 4 vCPUs, summing to 70 s.", "Its runs, timed or not, include those on the perfect crystal, and the semilocal search for the defect's structures."]}}